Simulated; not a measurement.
{"material": "amorphous Ge₃₇As₂₃Se₄₀", "nominal_atomic_percent": {"As": 23.0, "Ge": 37.0, "Se": 40.0}, "how_its_cells_were_made": "A learned potential (a NEP) cooled 6 melts of about 100 atoms (starting temperature 1200 K) at 0.7 K/ps, under 0.3 GPa, and another, PET-MAD, annealed them. VASP, in r²SCAN+rVV10 without spin, then relaxed each glass's atoms and volume at 0 K. The melts were cooled under a load, which was chosen to bring six trial glasses near their measured densities. So fast a quench leaves more disorder than a real glass has, and the composition may really crystallise or unmix.", "cell": "Number 3 of 6. One cell's values scatter about the glass's.", "atoms_in_the_cell": {"As": 22, "Ge": 36, "Se": 39}, "structure": {"method": "A learned potential's quench, last relaxed in r²SCAN+rVV10 by our DFT code.", "cubic_cell_side_angstrom": 13.775, "positions_angstrom": {"As": [[6.85, 13.45, 0.25], [10.2, 10.98, 9.08], [12.34, 3.86, 7.76], [12.57, 10.32, 9.17], [9.07, 0.37, 13.25], [6.23, 2.13, 0.67], [8.66, 2.68, 0.31], [4.63, 9.42, 13.67], [12.88, 6.86, 9.07], [8.08, 3.14, 11.71], [5.67, 2.6, 12.02], [8.54, 3.53, 8.59], [10.15, 13.01, 5.91], [3.34, 12.17, 4.36], [6.22, 12.3, 6.21], [1.53, 5.7, 5.89], [5.6, 9.8, 2.14], [0.51, 4.39, 0.69], [2.74, 5.38, 1.36], [13.71, 3.15, 2.71], [0.63, 5.09, 8.19], [0.42, 7.49, 4.71]], "Ge": [[8.56, 7.45, 13.05], [6.79, 2.14, 7.45], [7.97, 7.42, 3.4], [0.33, 0.96, 1.5], [10.78, 5.49, 9.86], [6.99, 9.37, 12.68], [3.28, 11.46, 13.22], [5.86, 12.86, 8.57], [3.91, 12.89, 11.32], [1.58, 3.74, 4.39], [12.88, 2.23, 5.99], [9.77, 13.27, 3.39], [1.68, 0.07, 10.58], [10.82, 13.58, 1.09], [9.8, 10.37, 1.07], [9.68, 10.69, 6.73], [1.26, 10.67, 12.0], [4.21, 7.13, 11.04], [4.18, 5.99, 6.7], [12.66, 2.57, 9.81], [6.08, 0.22, 11.74], [1.29, 7.13, 2.39], [2.97, 13.17, 1.29], [2.29, 8.93, 5.41], [9.14, 8.84, 9.72], [11.45, 3.12, 3.9], [13.08, 8.79, 7.19], [12.16, 0.14, 7.17], [3.45, 9.9, 3.43], [7.42, 5.67, 9.36], [7.91, 0.33, 6.05], [7.15, 4.65, 5.01], [0.64, 7.7, 10.86], [13.62, 11.97, 7.69], [7.47, 5.51, 11.9], [9.9, 6.55, 5.31]], "Se": [[9.95, 7.94, 1.22], [1.86, 9.56, 9.93], [5.05, 5.46, 9.14], [5.56, 3.01, 5.57], [3.59, 4.09, 3.18], [4.85, 13.18, 2.76], [13.2, 6.48, 1.03], [4.36, 11.34, 9.56], [1.68, 13.33, 8.24], [1.32, 12.88, 3.02], [9.14, 4.01, 6.28], [11.91, 11.45, 0.89], [1.52, 1.95, 5.95], [8.73, 11.11, 3.05], [3.54, 8.33, 7.32], [11.35, 0.59, 9.39], [13.76, 12.66, 11.74], [11.69, 3.92, 11.53], [5.33, 5.74, 12.81], [2.06, 5.96, 11.56], [7.99, 1.05, 3.75], [7.67, 13.25, 10.07], [6.85, 9.17, 10.31], [10.44, 7.74, 11.44], [11.11, 9.07, 5.67], [12.09, 1.58, 0.2], [2.36, 1.45, 0.19], [4.81, 1.24, 8.44], [1.1, 2.38, 10.72], [13.5, 9.0, 12.67], [1.73, 9.42, 1.8], [6.04, 7.45, 1.93], [11.86, 5.54, 4.37], [8.73, 11.02, 12.83], [8.14, 4.92, 2.9], [7.35, 10.21, 6.36], [8.65, 7.29, 7.98], [6.35, 6.78, 5.55], [0.65, 10.87, 5.67]]}}, "density": {"method": "The volume that VASP's r²SCAN+rVV10 gave after the learned potential's quench.", "known_error": "It was about 4% under the measured density in 32 chalcogenide glasses and films.", "g_per_cm3": 4.66}, "thermal_conductivity": {"method": "Calculated by the harmonic theory of Allen and Feldman, in r²SCAN+rVV10 without spin, by our plane-wave PAW DFT code. That relaxed the cell's atoms again at its volume, to 0.003 eV/Å, and found its force constants by perturbation theory, at 300 eV and Γ. They were interpolated to 4×4×4 wavevectors, with the long-ranged forces of the Born charges. A mode's diffusivity sums its couplings to the others by the heat flux, and we gave that sum's delta function a Gaussian's standard deviation of 0.46 meV, which is four spacings of the lower half of the modes. The modes have Bose–Einstein statistics, and the structure is frozen at every temperature. Anharmonicity, the long free paths of sound waves, any electrons' heat and a film's interfaces are left out.", "known_error": "It usually reads low, and it failed its check on changes. For about 35 chalcogenide glasses and films at room temperature, it gave a median of about 0.75 of the measured value, and 0.6 to 1.15 for eight in ten. Most bulk selenides read about 0.7, as did Ge₂Sb₂Te₅, the best-measured film, while one laboratory's films and two Te-rich glasses mostly read high. It followed the changes among bulk Ge–Ga–Se glasses, but among like tellurides it did worse than assuming none. Other temperatures are unchecked, and many such glasses soften or crystallise below 600 K.", "at_300_k_w_per_m_k": 0.186, "along_x_y_and_z_at_300_k_w_per_m_k": [0.172, 0.215, 0.171], "by_temperature_w_per_m_k": {"100 K": 0.163, "150 K": 0.176, "200 K": 0.182, "250 K": 0.184, "300 K": 0.186, "400 K": 0.188, "500 K": 0.189, "600 K": 0.189}}, "dielectric_response": {"method": "Perturbation theory in r²SCAN+rVV10 by our DFT code, on one shifted k-point, with the ions' part from the harmonic modes at Γ. One soft mode can dominate that part in a cell.", "known_error": "These weren't checked against measurements, and defect levels in a quenched cell's gap can inflate them. In 99 chalcogenide cells the electronic constant was a median 6% above that of a method in VASP, and the static one 9%. In this cell, the program warned that the k-points may be too few for this response.", "electronic_dielectric_constant": 11.2, "static_dielectric_constant": 17.6, "mean_born_charges_e": {"As": -0.1, "Ge": 1.94, "Se": -1.73}}, "run_times": ["r²SCAN+rVV10 relaxation, perturbation theory with a field and Allen–Feldman sums in our DFT code (97 atoms): 961 s on 16 vCPUs (AMD EPYC)."]}